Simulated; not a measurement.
{"formula": "Li3AmAs2", "space_group": "P-3m1", "property": "electric field gradients and quadrupole couplings", "method": {"name": "r²SCAN", "program": "dft", "known_error": "In our tests on 74 crystals, none a known magnet or with a U, 83 quadrupole couplings lay typically 10% from the measured ones, but small ones can be far off, and in four salts with nearly degenerate d orbitals Fe's Mössbauer splittings were mostly 1.6 to 3 times too large."}, "notes": ["The gradients are for atoms at rest. Vzz is the tensor's principal value of largest size. A coupling is the size of eQVzz/h, for the isotope's tabulated quadrupole moment Q (Stone, IAEA, INDC(NDS)-0833, 2021). A site's number counts its element's sites in the structure's order.", "Spin–orbit coupling is left out, which can move the gradients at and beside Am. In our tests it moved some heavy elements' by next to nothing, and Bi's in Bi₂Se₃ by over half.", "The gradients are those of the magnetic state, whose order, uneven filling of the orbitals or slight distortion can give a site a gradient or an asymmetry that the structure's symmetry forbids. Where it makes a site's atoms differ, the largest is given. An NQR line leaves out the hyperfine field of that order, which would split it.", "The remaining notes are on the crystal's structure and ground state.", "Nearly all the compounds of Am from which the hull is built are copies of like elements' compounds, so a missing competing phase is likelier than usual.", "A partly filled 5f shell has several states in r²SCAN, and a calculation can end in one that is up to 0.1 eV per atom above the lowest, with another gap and another ranking of the magnetic orders. In our tests, r²SCAN's volumes for metals with moments on americium ran from 4 to 15% too large. In our tests against measurement, r²SCAN bound trivalent americium too weakly, by about 0.8 eV for each Am atom, and tetravalent by 0.4. So it can make americium divalent where it really isn't.", "The ground state's moments on americium are the spins alone, without the orbital moments that spin–orbit coupling brings. In trivalent americium, the usual kind, the orbital moment cancels the spin, so americium may really have no moment.", "DFT can miss strong correlation in the 5f bands of americium, so the real states at the Fermi level may be quite different.", "r²SCAN can give a metal moments that are too large, or that the real one lacks, and can choose the wrong order."], "caution": "Some of these results are doubtful; see the notes after them.", "structure": {"cell": {"a": 4.285, "c": 6.864}, "sites": [["Li", "1a", 0, 0, 0], ["Li", "2d", "1/3", "2/3", 0.1454], ["Am", "1b", 0, 0, 0.5], ["As", "2d", "1/3", "2/3", 0.754]], "relaxed_in": "r²SCAN", "starting_structure": "a guess, made by putting other elements into another crystal's structure, with its cell estimated from like compounds, by learned potentials and a fit to DFT's volumes"}, "values": {"sites": {"Li1": {"Vzz_1e21_V_per_m2": -0.03}, "Li2": {"Vzz_1e21_V_per_m2": 0.03}, "Am": {"Vzz_1e21_V_per_m2": null}, "As": {"Vzz_1e21_V_per_m2": 2.81, "asymmetry": 0.0, "Vzz_axis": "along c (towards a neighbouring Li)", "isotope": "75As", "quadrupole_coupling_size_MHz": 21.2, "highest_NQR_line_MHz": 10.6}}}, "ground_state": {"method": "r²SCAN", "program": "dft", "energy_above_hull_meV_per_atom": 0, "magnetic_order": "antiferromagnetic"}, "notes_on_the_results": {"notes": ["In 10²¹ V/m², Vzz comes out as −0.4 (asymmetry 0.00) at Am. That isn't given as a value, since the f shell may be partly filled, and this calculation can't be relied on for which of its orbitals are filled.", "By Löwdin's projections, As's p orbital along the axis of Vzz holds 1.41 electrons, and the two across it 1.43 each on average. These counts move charge from anions to cations, so they compare only between sites with like neighbours, and to about 0.03 electron. In our tests an imbalance of under 0.2 electron followed the gradient poorly.", "At Li1 and Li2, a coarser mesh of k-points may change the gradient by up to a quarter, or by 0.04 × 10²¹ V/m² where it is small.", "At Li1 the asymmetry comes out as 0.00, and 7Li's coupling and highest NQR line as 0.032 and 0.016 MHz. Only Vzz is given as a value, and it shows only that the gradient is near zero, since in a metal so small a one may be mostly the k-mesh's noise.", "At Li2 the asymmetry comes out as 0.00, and 7Li's coupling and highest NQR line as 0.024 and 0.012 MHz. Only Vzz is given as a value, and it shows only that the gradient is near zero, since in a metal so small a one may be mostly the k-mesh's noise."]}, "run_times": {"this_property": ["r²SCAN single point with electric field gradients, 2 runs (12 atoms, spin-polarised): 16 s (576 k-points) and 19 s (900 k-points) on 16 vCPUs (AMD EPYC).", "r²SCAN single point (12 atoms, 588 k-points, spin-polarised): 10 s on 16 vCPUs (AMD EPYC).", "Together these used 12 vCPU-minutes."]}}